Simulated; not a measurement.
{"material": "Pb(001) on LaAlO₃(10−10) (rhombohedral perovskite structure)", "family": "metal films on oxides and halides", "design": {"metal": "Pb(001)", "substrate": "LaAlO3(10-10)"}, "interface": "Pb(001) on LaAlO₃(10−10) (rhombohedral perovskite structure)", "metal_structure": "fcc", "model": "A clean film on a clean face, at 0 K. It is strained to a common cell with at least six of its atoms to a layer, and never to a smaller one or a multiple of that, even where the two lattices match, so it usually meets the face at many different sites. The work of adhesion is the work to part them, or twice the metal's surface energy if that is less. The contact angle follows from it by the Young–Dupré equation.", "method": "r²SCAN+rVV10 with PAW at 450 eV, in the DFT code. The learned potential PET-MAD searched for the face's reconstruction and the film's placing, and DFT relaxed the lowest that it found, with the ceramic's lower half held and the film's outer layers rigid. There is no dipole correction. Each material's crystal and surface energy, and an insulator's band edges, were calculated once beforehand, and aren't among this design's timed runs.", "check_against_measurements": {"summary": "The work of adhesion was compared with published wetting, mostly read at second hand (Harding 1970, Ogino 1973, Li 1992, Gladkikh 2015, and others). Nearly all is of liquid drops, whose works were divided by 0.78, the median ratio of the liquids' measured tensions to the calculated surface energies. On 46 pairs, changes were 0.73 J/m² off, against 0.84 for predicting none, but changes of substrate alone were no better than predicting none, and Fe, Co and Ni on silica came out about 1 J/m² too low. So the least change is supported only for a change of metal. A single contact angle, fitted to all pairs, does better, at 0.60. Pairs that reacted in the laboratory were left out, though some are allowed here, such as Ti on MgO. The angle was not scored, and the height and the barrier are unchecked. Three pairs that were found later, on Y₂O₃ and BaTiO₃, were missed by 0.4 to 0.6 J/m², and leave those figures nearly as they are. Only 16 of the listed crystals were compared, so the rest are unchecked, as are films of Sb, Bi and compounds.", "properties": {"work of adhesion": {"bar": "missed, with an error in a change of 0.73 J/m² where at most 0.45 was allowed, and 73% of signs right where 80% were needed", "least_change_taken_as_resolved": "0.8 J/m²"}}, "failed": {"a work of adhesion's change between two substrates": "an error in a change of 0.68 J/m², against a bar of 0.45 and 0.60 for predicting no change"}}, "work_of_adhesion_J_per_m2": 0.48, "work_to_part_J_per_m2": 0.48, "work_to_part_before_sides_relax_J_per_m2": 0.55, "work_to_part_by_PET_MAD_J_per_m2": 0.32, "given_back_as_sides_relax_J_per_m2": {"film": 0.04, "ceramic": 0.04}, "contact_angle_degrees": 88, "metal_surface_energy_J_per_m2": 0.47, "ceramic_surface_energy_mean_of_both_faces_J_per_m2": 1.86, "first_layer_above_highest_ceramic_atom_angstrom": 2.37, "first_layer_to_nearest_ceramic_atom": {"Pb–O": {"least_angstrom": 2.46, "mean_angstrom": 3.38, "film_atoms": 12, "film_atoms_near_the_least": 4, "near_means_within_angstrom": 0.35}, "Pb–La": {"least_angstrom": 3.65, "mean_angstrom": 4.11, "film_atoms": 12, "film_atoms_near_the_least": 7, "near_means_within_angstrom": 0.35}, "Pb–Al": {"least_angstrom": 3.5, "mean_angstrom": 4.34, "film_atoms": 12, "film_atoms_near_the_least": 2, "near_means_within_angstrom": 0.35}}, "in_the_top_angstrom_of_a_cell_of_the_bare_face": "2 O and 2 La", "area_angstrom2": 140.0, "film_principal_strains": [0.0172, -0.0652], "angle_as_laid_between_film_shortest_in_plane_bond_and_face_shortest_repeat_degrees": 19.2, "k_mesh": [3, 2, 1], "electron_barrier_with_HSE06_edges_eV": 1.53, "ceramic_HSE06_gap_on_its_mesh_eV": 5.29, "barrier_range_over_the_middle_atoms_eV": 0.25, "barrier_definition": "The bulk's HSE06 conduction edge, lined up on the electrostatic potential at the slab's middle atoms, less the slab's r²SCAN+rVV10 Fermi level. The range is the span of those atoms' line-ups. That span is between single sites of a thin, relaxed slab, and isn't the mean's error. In 173 test designs the innermost atoms alone moved the mean by at most about 0.25 eV.", "bulk_HSE06_and_r2SCAN_edges_seconds_on_16_CPUs": 36, "crystals": ["LaAlO₃ is indexed in R-3c, with a = 5.353 Å, c = 13.077 Å, as DFT relaxed it. It started from the Crystallography Open Database's entry 1521190, which PET-MAD relaxed first."], "structure_relaxed_by_PET_MAD": {"cell_angstrom": [[4.056, -9.908, 0.0], [14.13, 0.0, 0.0], [0.0, 0.0, 30.978]], "elements": ["O", "O", "O", "O", "O", "O", "La", "La", "La", "La", "Al", "Al", "Al", "Al", "O", "O", "O", "O", "O", "O", "O", "O", "O", "O", "O", "O", "La", "La", "La", "La", "Al", "Al", "Al", "Al", "O", "O", "O", "O", "O", "O", "O", "O", "O", "O", "O", "O", "La", "La", "La", "La", "Al", "Al", "Al", "Al", "O", "O", "O", "O", "O", "O", "O", "O", "O", "O", "O", "O", "La", "La", "La", "La", "Al", "Al", "Al", "Al", "O", "O", "O", "O", "O", "O", "O", "O", "O", "O", "O", "O", "La", "La", "La", "La", "Al", "Al", "Al", "Al", "O", "O", "O", "O", "O", "O", "O", "O", "O", "O", "O", "O", "La", "La", "La", "La", "Al", "Al", "Al", "Al", "O", "O", "O", "O", "O", "O", "Pb", "Pb", "Pb", "Pb", "Pb", "Pb", "Pb", "Pb", "Pb", "Pb", "Pb", "Pb", "Pb", "Pb", "Pb", "Pb", "Pb", "Pb", "Pb", "Pb", "Pb", "Pb", "Pb", "Pb", "Pb", "Pb", "Pb", "Pb", "Pb", "Pb", "Pb", "Pb", "Pb", "Pb", "Pb", "Pb", "Pb", "Pb", "Pb", "Pb", "Pb", "Pb", "Pb", "Pb", "Pb", "Pb", "Pb", "Pb"], "positions_angstrom": [[7.016, -8.366, 5.501], [4.988, -3.412, 5.501], [11.271, -1.504, 5.5], [13.299, -6.458, 5.5], [13.994, -3.25, 6.619], [16.022, -8.204, 6.619], [8.982, -7.933, 6.414], [6.954, -2.979, 6.414], [15.004, -5.385, 6.414], [12.976, -0.43, 6.414], [12.059, -6.616, 6.667], [10.031, -1.662, 6.667], [6.019, -9.119, 6.666], [3.991, -4.164, 6.666], [7.731, -5.211, 6.62], [5.703, -0.256, 6.62], [3.483, -5.816, 6.94], [1.455, -0.862, 6.94], [10.541, -5.791, 6.94], [8.513, -0.837, 6.94], [9.638, -3.254, 7.312], [11.666, -8.208, 7.312], [4.624, -8.256, 7.31], [2.596, -3.302, 7.31], [5.14, -3.922, 8.05], [7.168, -8.876, 8.05], [12.131, -3.669, 8.011], [14.159, -8.623, 8.011], [6.108, -6.216, 8.011], [4.08, -1.262, 8.011], [15.132, -2.465, 7.869], [17.16, -7.419, 7.869], [9.093, -4.97, 7.87], [7.065, -0.016, 7.87], [13.05, -5.984, 8.05], [11.022, -1.03, 8.05], [8.605, -6.692, 8.636], [6.577, -1.738, 8.636], [13.577, -1.581, 8.636], [15.605, -6.535, 8.636], [14.698, -4.066, 8.992], [16.726, -9.02, 8.992], [7.66, -4.134, 8.993], [9.688, -9.088, 8.993], [10.197, -4.731, 9.473], [12.225, -9.685, 9.473], [5.012, -9.512, 9.594], [2.984, -4.558, 9.594], [11.067, -7.043, 9.595], [9.039, -2.089, 9.595], [8.104, -8.254, 9.596], [6.076, -3.3, 9.596], [14.153, -5.771, 9.596], [12.125, -0.817, 9.596], [3.985, -6.816, 9.473], [1.957, -1.861, 9.473], [11.64, -2.546, 10.194], [13.668, -7.5, 10.194], [6.546, -7.362, 10.194], [4.518, -2.408, 10.194], [5.571, -4.892, 10.489], [7.607, -9.848, 10.484], [12.679, -4.991, 10.485], [10.655, -0.032, 10.493], [13.194, -0.61, 11.174], [15.215, -5.567, 11.187], [8.156, -5.332, 11.02], [6.131, -0.379, 11.013], [14.212, -2.864, 11.018], [16.236, -7.823, 11.021], [11.105, -4.132, 11.064], [13.132, -9.086, 11.062], [5.053, -6.607, 11.058], [3.022, -1.657, 11.062], [9.009, -7.655, 11.179], [6.984, -2.707, 11.175], [4.522, -8.302, 11.682], [2.485, -3.356, 11.676], [9.532, -3.299, 11.682], [11.556, -8.257, 11.676], [10.61, -5.698, 12.015], [8.592, -0.747, 12.003], [3.6, -5.84, 12.016], [1.58, -0.88, 12.001], [6.138, -6.39, 12.649], [4.091, -1.435, 12.657], [13.097, -6.183, 12.601], [11.067, -1.217, 12.616], [7.072, -8.7, 12.59], [5.034, -3.759, 12.61], [2.044, -4.969, 12.793], [0.038, -0.026, 12.774], [10.116, -7.405, 12.79], [8.088, -2.456, 12.771], [12.031, -3.535, 12.651], [14.052, -8.479, 12.662], [7.566, -4.164, 13.366], [9.581, -9.118, 13.366], [14.597, -4.135, 13.388], [16.647, -9.075, 13.347], [13.743, -1.604, 13.705], [15.746, -6.58, 13.736], [8.683, -6.576, 13.723], [6.667, -1.62, 13.69], [9.442, -2.202, 14.045], [11.495, -7.167, 14.04], [4.164, -7.071, 14.205], [2.175, -2.07, 14.27], [10.16, -4.426, 14.246], [12.203, -9.413, 14.235], [7.168, -5.755, 13.992], [5.152, -0.811, 13.972], [13.214, -3.237, 13.98], [15.249, -8.236, 14.004], [5.248, -9.151, 14.04], [3.194, -4.178, 14.042], [12.213, -3.826, 15.25], [14.331, -9.091, 15.191], [5.955, -5.89, 15.208], [4.05, -1.051, 15.27], [18.997, -10.706, 17.684], [17.035, -7.971, 17.648], [14.608, -5.706, 17.687], [16.469, -13.11, 17.526], [23.511, -10.69, 17.394], [21.537, -8.138, 17.753], [19.612, -5.506, 17.5], [21.145, -13.255, 17.767], [14.511, -10.267, 17.33], [26.077, -8.242, 17.749], [23.992, -5.599, 17.737], [26.089, -12.837, 17.502], [18.831, -13.158, 20.186], [16.771, -10.543, 20.108], [14.507, -8.141, 20.018], [12.238, -5.704, 20.104], [23.665, -13.0, 20.063], [21.346, -10.684, 20.085], [19.232, -8.131, 20.141], [17.018, -5.662, 20.148], [28.318, -13.01, 20.073], [26.109, -10.641, 20.063], [23.855, -8.202, 20.173], [21.817, -5.564, 20.134], [19.065, -10.635, 23.001], [16.874, -8.158, 23.001], [14.682, -5.681, 23.001], [16.546, -13.112, 23.001], [23.775, -10.635, 23.001], [21.584, -8.158, 23.001], [19.392, -5.681, 23.001], [21.257, -13.112, 23.001], [14.355, -10.635, 23.001], [26.294, -8.158, 23.001], [24.102, -5.681, 23.001], [25.967, -13.112, 23.001], [18.902, -13.112, 25.478], [16.71, -10.635, 25.478], [14.518, -8.158, 25.478], [12.327, -5.681, 25.478], [23.612, -13.112, 25.478], [21.42, -10.635, 25.478], [19.229, -8.158, 25.478], [17.037, -5.681, 25.478], [28.322, -13.112, 25.478], [26.13, -10.635, 25.478], [23.939, -8.158, 25.478], [21.747, -5.681, 25.478]]}, "structure_relaxed_by_DFT": {"cell_angstrom": [[4.056, -9.908, 0.0], [14.13, 0.0, 0.0], [0.0, 0.0, 30.978]], "elements": ["O", "O", "O", "O", "O", "O", "La", "La", "La", "La", "Al", "Al", "Al", "Al", "O", "O", "O", "O", "O", "O", "O", "O", "O", "O", "O", "O", "La", "La", "La", "La", "Al", "Al", "Al", "Al", "O", "O", "O", "O", "O", "O", "O", "O", "O", "O", "O", "O", "La", "La", "La", "La", "Al", "Al", "Al", "Al", "O", "O", "O", "O", "O", "O", "O", "O", "O", "O", "O", "O", "La", "La", "La", "La", "Al", "Al", "Al", "Al", "O", "O", "O", "O", "O", "O", "O", "O", "O", "O", "O", "O", "La", "La", "La", "La", "Al", "Al", "Al", "Al", "O", "O", "O", "O", "O", "O", "O", "O", "O", "O", "O", "O", "La", "La", "La", "La", "Al", "Al", "Al", "Al", "O", "O", "O", "O", "O", "O", "Pb", "Pb", "Pb", "Pb", "Pb", "Pb", "Pb", "Pb", "Pb", "Pb", "Pb", "Pb", "Pb", "Pb", "Pb", "Pb", "Pb", "Pb", "Pb", "Pb", "Pb", "Pb", "Pb", "Pb", "Pb", "Pb", "Pb", "Pb", "Pb", "Pb", "Pb", "Pb", "Pb", "Pb", "Pb", "Pb", "Pb", "Pb", "Pb", "Pb", "Pb", "Pb", "Pb", "Pb", "Pb", "Pb", "Pb", "Pb"], "positions_angstrom": [[7.016, -8.366, 5.501], [4.988, -3.412, 5.501], [11.271, -1.504, 5.5], [13.299, -6.458, 5.5], [13.994, -3.25, 6.619], [16.022, -8.204, 6.619], [8.982, -7.933, 6.414], [6.954, -2.979, 6.414], [15.004, -5.385, 6.414], [12.976, -0.43, 6.414], [12.059, -6.616, 6.667], [10.031, -1.662, 6.667], [6.019, -9.119, 6.666], [3.991, -4.164, 6.666], [7.731, -5.211, 6.62], [5.703, -0.256, 6.62], [3.483, -5.816, 6.94], [1.455, -0.862, 6.94], [10.541, -5.791, 6.94], [8.513, -0.837, 6.94], [9.638, -3.254, 7.312], [11.666, -8.208, 7.312], [4.624, -8.256, 7.31], [2.596, -3.302, 7.31], [5.14, -3.922, 8.05], [7.168, -8.876, 8.05], [12.131, -3.669, 8.011], [14.159, -8.623, 8.011], [6.108, -6.216, 8.011], [4.08, -1.262, 8.011], [15.132, -2.465, 7.869], [17.16, -7.419, 7.869], [9.093, -4.97, 7.87], [7.065, -0.016, 7.87], [13.05, -5.984, 8.05], [11.022, -1.03, 8.05], [8.605, -6.692, 8.636], [6.577, -1.738, 8.636], [13.577, -1.581, 8.636], [15.605, -6.535, 8.636], [14.698, -4.066, 8.992], [16.726, -9.02, 8.992], [7.66, -4.134, 8.993], [9.688, -9.088, 8.993], [10.197, -4.731, 9.473], [12.225, -9.685, 9.473], [5.012, -9.512, 9.594], [2.984, -4.558, 9.594], [11.067, -7.043, 9.595], [9.039, -2.089, 9.595], [8.104, -8.254, 9.596], [6.076, -3.3, 9.596], [14.153, -5.771, 9.596], [12.125, -0.817, 9.596], [3.985, -6.816, 9.473], [1.957, -1.861, 9.473], [11.64, -2.546, 10.194], [13.668, -7.5, 10.194], [6.546, -7.362, 10.194], [4.518, -2.408, 10.194], [5.568, -4.886, 10.502], [7.603, -9.843, 10.494], [12.68, -4.996, 10.494], [10.656, -0.037, 10.502], [13.2, -0.615, 11.167], [15.224, -5.573, 11.177], [8.145, -5.342, 11.049], [6.115, -0.39, 11.048], [14.197, -2.864, 11.051], [16.222, -7.823, 11.05], [11.101, -4.124, 11.073], [13.131, -9.08, 11.072], [5.055, -6.614, 11.071], [3.024, -1.664, 11.075], [9.011, -7.647, 11.172], [6.985, -2.692, 11.167], [4.519, -8.322, 11.65], [2.482, -3.375, 11.646], [9.516, -3.29, 11.649], [11.542, -8.25, 11.65], [10.601, -5.692, 12.018], [8.583, -0.738, 12.016], [3.6, -5.856, 12.028], [1.574, -0.897, 12.01], [6.155, -6.413, 12.632], [4.108, -1.45, 12.646], [13.1, -6.171, 12.642], [11.069, -1.2, 12.672], [7.08, -8.713, 12.636], [5.043, -3.767, 12.663], [2.047, -4.962, 12.782], [0.036, -0.016, 12.764], [10.121, -7.408, 12.776], [8.095, -2.459, 12.762], [12.025, -3.511, 12.637], [14.055, -8.448, 12.641], [7.556, -4.174, 13.33], [9.576, -9.128, 13.341], [14.59, -4.121, 13.352], [16.643, -9.058, 13.322], [13.694, -1.6, 13.69], [15.717, -6.57, 13.718], [8.671, -6.594, 13.703], [6.65, -1.635, 13.681], [9.445, -2.235, 14.034], [11.491, -7.185, 14.028], [4.15, -7.057, 14.261], [2.15, -2.066, 14.329], [10.168, -4.45, 14.287], [12.19, -9.423, 14.276], [7.166, -5.759, 13.98], [5.14, -0.815, 13.981], [13.202, -3.246, 13.978], [15.243, -8.232, 13.996], [5.228, -9.136, 14.029], [3.176, -4.166, 14.034], [12.231, -3.951, 15.205], [14.337, -9.17, 15.118], [5.914, -5.826, 15.149], [3.981, -0.993, 15.23], [18.9, -10.718, 17.648], [17.048, -7.941, 17.64], [14.571, -5.699, 17.585], [16.482, -13.092, 17.573], [23.564, -10.709, 17.469], [21.534, -8.127, 17.671], [19.575, -5.449, 17.532], [21.122, -13.291, 17.725], [14.516, -10.36, 17.368], [26.064, -8.284, 17.735], [23.955, -5.648, 17.724], [26.084, -12.834, 17.57], [18.821, -13.15, 20.113], [16.734, -10.602, 20.103], [14.491, -8.154, 19.877], [12.245, -5.696, 20.013], [23.658, -13.003, 20.082], [21.304, -10.686, 19.933], [19.235, -8.102, 20.041], [16.963, -5.67, 20.042], [28.32, -13.024, 20.046], [26.091, -10.622, 20.067], [23.829, -8.225, 20.077], [21.779, -5.617, 20.058], [19.048, -10.619, 22.815], [16.856, -8.142, 22.815], [14.665, -5.665, 22.815], [16.529, -13.096, 22.815], [23.758, -10.619, 22.815], [21.566, -8.142, 22.815], [19.375, -5.665, 22.815], [21.239, -13.096, 22.815], [14.338, -10.619, 22.815], [26.277, -8.142, 22.815], [24.085, -5.665, 22.815], [25.95, -13.096, 22.815], [18.884, -13.096, 25.292], [16.693, -10.619, 25.292], [14.501, -8.142, 25.292], [12.31, -5.665, 25.292], [23.594, -13.096, 25.292], [21.403, -10.619, 25.292], [19.211, -8.142, 25.292], [17.02, -5.665, 25.292], [28.305, -13.096, 25.292], [26.113, -10.619, 25.292], [23.922, -8.142, 25.292], [21.73, -5.665, 25.292]]}, "run_times": ["search of a film's placings with PET-MAD (168 atoms): 135 s on 16 vCPUs (AMD EPYC).", "r²SCAN+rVV10 relaxation of a slab, 5 runs (48 to 168 atoms): 50 to 440 s each on 16 vCPUs (AMD EPYC).", "r²SCAN+rVV10 levels of a slab (168 atoms): 239 s on 16 vCPUs (AMD EPYC)."]}